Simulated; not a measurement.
{"formula": "CaSeO4·2H2O", "space_group": "C2/c", "property": "electric field gradients and quadrupole couplings", "method": {"name": "r²SCAN+rVV10", "program": "dft", "known_error": "In our tests on 74 crystals, 83 quadrupole couplings of various elements lay typically 10% from the measured ones, and within 25% four times in five, though small ones can be far off."}, "notes": ["The gradients are for atoms at rest. Vzz is the tensor's principal value of largest size. A coupling is the size of eQVzz/h, for the isotope's tabulated quadrupole moment Q (Stone, IAEA, INDC(NDS)-0833, 2021). A site's number counts its element's sites in the structure's order.", "Our tests had no ²H. Where water or a CH₃, NH₃ or NH₄ group turns, a measured coupling is an average, and can be far smaller.", "The remaining notes are on the crystal's structure and ground state.", "The gap in r²SCAN+rVV10 is typically 20 to 30% too narrow, by our tests."], "structure": {"cell": {"a": 6.472, "b": 15.383, "c": 5.78, "beta": 116.8}, "sites": [["Ca", "4e", 0, 0.1678, 0.25], ["H", "8f", 0.2447, 0.0038, 0.574], ["H", "8f", 0.2443, 0.4154, 0.2575], ["Se", "4e", 0, 0.6707, 0.25], ["O", "8f", 0.1, 0.2691, 0.5884], ["O", "8f", 0.2227, 0.0666, 0.567], ["O", "8f", 0.2253, 0.3882, 0.9417]], "relaxed_in": "r²SCAN+rVV10", "starting_structure": "a calculated one from the Materials Project"}, "values": {"sites": {"Ca": {"Vzz_1e21_V_per_m2": 2.27, "asymmetry": 0.38, "isotope": "43Ca", "quadrupole_coupling_size_MHz": 2.24, "highest_NQR_line_MHz": 0.472}, "H1": {"Vzz_1e21_V_per_m2": 3.64, "asymmetry": 0.14, "isotope": "2H", "quadrupole_coupling_size_MHz": 0.251, "highest_NQR_line_MHz": 0.197}, "H2": {"Vzz_1e21_V_per_m2": 3.59, "asymmetry": 0.14, "isotope": "2H", "quadrupole_coupling_size_MHz": 0.248, "highest_NQR_line_MHz": 0.195}, "Se": {"Vzz_1e21_V_per_m2": 0.53, "asymmetry": 0.09}, "O1": {"Vzz_1e21_V_per_m2": 16.7, "asymmetry": 0.05, "Vzz_axis": "towards a neighbouring Se", "isotope": "17O", "quadrupole_coupling_size_MHz": 10.3, "highest_NQR_line_MHz": 3.1}, "O2": {"Vzz_1e21_V_per_m2": -14.3, "asymmetry": 0.76, "Vzz_axis": "at 89° to the line to its nearest atom, an H", "isotope": "17O", "quadrupole_coupling_size_MHz": 8.84, "highest_NQR_line_MHz": 2.43}, "O3": {"Vzz_1e21_V_per_m2": 16.9, "asymmetry": 0.03, "Vzz_axis": "towards a neighbouring Se", "isotope": "17O", "quadrupole_coupling_size_MHz": 10.5, "highest_NQR_line_MHz": 3.15}}}, "ground_state": {"method": "r²SCAN+rVV10", "program": "dft", "energy_above_hull_meV_per_atom": 3, "magnetic_order": "none"}, "notes_on_the_results": {"notes": ["By Löwdin's projections, O1's p orbital along the axis of Vzz holds 1.38 electrons, and the two across it 1.80 each on average; O2's p orbital along the axis of Vzz holds 1.94 electrons, and the two across it 1.57 each on average; O3's p orbital along the axis of Vzz holds 1.37 electrons, and the two across it 1.80 each on average. These counts move charge from anions to cations, so they compare only between sites with like neighbours, and to about 0.03 electron. In our tests such counts followed large changes of a gradient, but not always those of about 10%."]}, "run_times": {"this_property": ["r²SCAN+rVV10 single point with electric field gradients (24 atoms, 168 k-points): 8 s on 16 vCPUs (AMD EPYC).", "r²SCAN+rVV10 single point (24 atoms, 168 k-points): 20 s on 16 vCPUs (AMD EPYC).", "Together these used 7.5 vCPU-minutes."]}}